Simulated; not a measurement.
{"formula": "ErPO4", "space_group": "I4_1/amd", "property": "the optical frequencies, with the atoms that move in each", "method": {"name": "lattice dynamics at Γ, starting from the crystal as relaxed in r²SCAN0", "program": "our DFT code", "run_in": "r²SCAN0", "as_run": ["Our DFT code calculated the vibrations at Γ by perturbation theory in r²SCAN0, for the relaxed crystal."], "in_general": "The harmonic frequencies at the zone centre of the primitive cell are calculated in the ground state's own method and magnetic order, for a metal or an insulator. They leave out the longitudinal shift, anharmonicity and the rest of the zone, so they can't show that a crystal is stable. Against 15 or more crystals' measurements, r²SCAN's and HSE06's highest frequency was typically 2 or 3% off, more if soft. Our DFT code gives the force constants, or VASP the forces on displaced atoms, from which our own scripts take them. The scripts impose the crystal's symmetry and the acoustic sum rule, and find the modes.", "caveats": ["Our PAW files hold the 4f electrons of Er in the core, as those of a trivalent ion, so its 4f moments and levels are left out unless a method treats that shell by name."]}, "notes": ["Our DFT code calculated the vibrations at Γ by perturbation theory in r²SCAN0, for the relaxed crystal."], "values": {"lowest_optical_vibration_at_Γ_in_cm⁻¹": 124, "highest_vibration_at_Γ_without_the_longitudinal_shift_in_cm⁻¹": 1106}, "structure": {"origin_choice": 2, "cell": {"a": 6.804, "c": 5.945}, "sites": [["Er", "4a", 0, 0.75, 0.125], ["P", "4b", 0, 0.25, 0.375], ["O", "16h", 0, 0.0745, 0.2143]], "relaxed_in": "r²SCAN0", "starting_structure": "a measured one from the Crystallography Open Database"}, "notes_on_the_results": {"notes": ["Optical vibrations at Γ in cm⁻¹, each with the element that has the largest share of its kinetic energy: 124 (100% O), 138 (×2, 78% Er), 146 (95% Er), 192 (×2, 76% O), 208 (×2, 48% O), 245 (100% O), 275 (54% O), 307 (×2, 73% O), 318 (66% O), 340 (100% O), 350 (×2, 97% O), 434 (100% O), 501 (100% O), 533 (×2, 71% O), 577 (100% O), 598 (×2, 78% O), 652 (66% O), 679 (71% O), 1026 (100% O), 1032 (×2, 59% O), 1042 (100% O), 1065 (×2, 59% O), 1105 (55% O), 1106 (60% O). In a polar crystal these are the transverse frequencies.", "Each element's frequency in cm⁻¹, if one of its atoms moved in every primitive cell, all in step, with the other atoms held, as a root mean square over sites and directions: Er 158, P 764 and O 622. The root mean square of all the frequencies at Γ, with the three acoustic ones as zero, is 600 cm⁻¹."]}, "run_times": {"this_calculation": ["Our DFT code, r²SCAN0 DFPT Γ-point phonons with their ground state (12 atoms, 4×4×4 k-mesh): 4.6 min on 16 vCPUs (AMD EPYC)."]}}